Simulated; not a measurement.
{"formula": "HfCo", "space_group": "Pm-3m", "property": "a calculation that gave no result", "of": "relaxed structure and ground state", "method": {"name": "vdW-DF2", "program": "VASP 6.6.1", "in_general": "The crystal is relaxed with density functional theory in VASP, a plane-wave PAW code, using vdW-DF2, a nonlocal van der Waals functional, with spin. DFT starts from a learned potential's guess (PET-MAD or PET-OMat) where that lies near the starting structure, and from the starting structure too where the guess goes far. A few collinear magnetic orders are tried wherever a moment survives, and the relaxation keeps the starting symmetry unless such an order lowers it. All this is at 0 K, for perfectly ordered crystals, without zero-point energy, spin–orbit coupling or a Hubbard U. VASP gives the energies, forces and stresses, and our own optimiser moves the atoms and the cell, with the stress corrected for the finite cutoff."}, "notes": ["Its times may leave out other runs that it had begun."], "structure": {"relaxed_in": null, "starting_structure": "a measured one from the Crystallography Open Database", "before_relaxation": {"space_group": "Pm-3m", "cell": {"a": 3.164}, "sites": [["Hf", "1a", 0, 0, 0], ["Co", "1b", 0.5, 0.5, 0.5]]}}, "notes_on_the_results": {"notes": ["The electrons settled in another state when the bands were calculated."]}, "run_times": {"this_calculation": ["VASP, vdW-DF2 single point, 25 runs: from 16 s (2 atoms, 1,372 k-points, light settings) to 61 min (8 atoms, 864 k-points, spin-polarised) on 16 vCPUs, summing to 5.3 h.", "The learned potential PET-OMat, finite-difference Hessian to precondition DFT's relaxation, 19 runs: from 7 s to 12 s (both of those: 2 atoms) on 4 vCPUs (AMD EPYC), summing to 3.0 min.", "VASP, vdW-DF2 relaxation, 20 runs: from 48 s (2 atoms, 1,372 k-points, 3 steps) to 4.6 h (8 atoms, 168 k-points, spin-polarised, 22 steps) on 16 vCPUs, summing to 14 h.", "VASP, vdW-DF2 relaxation, unfinished (8 atoms, 864 k-points, spin-polarised): 6.0 h on 16 vCPUs (AMD EPYC).", "VASP, vdW-DF2 single point with band energies, 3 runs (2 atoms, 3,456 k-points, bands at 140 k-points, spin-polarised): 2.2 min each on 16 vCPUs (AMD EPYC), summing to 6.7 min.", "Together these used 404 vCPU-hours."]}}